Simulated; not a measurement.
{"formula": "Y6WO12", "space_group": "R-3", "property": "a calculation that gave no result", "of": {"calculation": "a search for hops in a learned potential", "settings": {"ion": "Y", "by": "interstitial"}}, "method": {"name": "a search for hops in a learned potential, for the crystal as relaxed in r²SCAN", "program": "UPET 0.3.1, and the DFT code"}, "notes": ["The remaining notes are on the crystal's structure and ground state.", "In a wide-gap oxide of Ti, V, Nb, Ta, Mo or W, the gap in r²SCAN is typically 0 to 15% below the measured edge of absorption, by our tests."], "caution": "Some of these results are doubtful; see the notes after them.", "structure": {"cell": {"a": 9.762, "c": 9.324}, "sites": [["Y", "18f", 0.0419, 0.2545, 0.6439], ["W", "3a", 0, 0, 0], ["O", "18f", 0.0318, 0.2234, 0.4002], ["O", "18f", 0.0374, 0.1824, 0.8878]], "relaxed_in": "r²SCAN", "starting_structure": "a measured one from the Crystallography Open Database"}, "ground_state": {"method": "r²SCAN", "program": "dft", "energy_above_hull_meV_per_atom": 0, "magnetic_order": "none"}, "notes_on_the_results": {"notes": ["No barrier is given for interstitial Y, since the search in the learned potential failed to reach the saddle of a hop that may decide the barrier, and a second search, in PET-OMat, gave no sound path either. So DFT had no sound path to calculate. The search ran in the learned potential PET-MAD, in a supercell of 57 atoms that repeats every 9.3 Å, with the crystal's lattice held. The interstitial and its saddles were then relaxed again in a cell of 171 atoms (13.5 Å), whose energies are given. The potential has no notion of charge. The interstitial is at (0.00, 0.00, 0.23), with 6 O at 2.20 to 2.32 Å and 1 W at 2.66 Å. Energies are counted from the interstitial's lowest form. The lowest hops are one in which 2 atoms move together, by 4.06 and 2.59 Å, with its saddle at 0.42 eV (2.82 in the smaller cell); one of 5.09 Å along c, at 0.87 eV (2.46 in the smaller cell); one in which 2 atoms move together, by 4.16 and 2.59 Å, at 1.76 eV (2.62 in the smaller cell). Of 14 candidate hops, 3 were followed to a saddle. As the potential relaxes them, without DFT, the hops that it followed to a saddle cross the crystal in all three directions at 0.42 eV, which fails a check and may be far off. That figure doesn't count as a value. Halfway along, and roughly relaxed by the potential in the smaller cell, one hop whose saddle wasn't reached lies at 0.17 eV. The search broke down there, so that is no result. Its band had its highest image at 33.91 eV when given up, which is no result either. The search was then repeated with PET-OMat as the potential. As the potential relaxes them, without DFT, the hops that it followed to a saddle cross the crystal in all three directions at 2.17 eV, which fails a check and may be far off. That figure doesn't count as a value. Halfway along, and roughly relaxed by the potential in the smaller cell, 2 hops whose saddles weren't reached lie at 1.48 eV and 2.05 eV. The search broke down there, so that is no result. Their bands had their highest images at 59.02 eV and 44.03 eV when given up, which is no result either. Every barrier, place, length and energy here, but the perfect crystal's, comes from structures that the learned potential relaxed and DFT didn't. Fixed settings of the search for hops, unless a run says otherwise: BFGS relaxes the defect's forms to 0.015 eV/Å or for 150 steps, whichever comes first. A band starts with 5 to 9 images between its ends, and has springs of 1 eV/Å² and the improved tangent. FIRE moves it to 0.3 eV/Å or for 25 steps, and then, with its top image climbing and looser limits for the others, to 0.04 eV/Å or for 80 steps. A band that passes a resting place is split there. A top image that hasn't settled is then moved on its own, by BFGS. A hop is given up if its ends relax to other places, if over 0.12 eV/Å is left on its top image, or if an atom jumps over 2.2 Å between images. In a larger cell BFGS relaxes each form and saddle to 0.01 eV/Å or for 110 steps, with a saddle kept from moving along its band. Any band still running 120 minutes into the search is stopped, and so is any relaxation at 180 minutes. Within one search, any second potential only recalculates the energies, with no atom moved, and its figures aren't given here.", "In hindsight, the atoms don't move in step in the hop whose moves are 4.16 and 2.59 Å, though they're said to move together. At the top of its path, at least one of them has under a third of the fastest one's pace, for the length of its move."]}, "run_times": {"this_calculation": ["The learned potential PET-MAD, relaxations and nudged elastic bands for an interstitial's hops (58 atoms, at least 3 paths, minima and saddles relaxed again with 172 atoms): 1.8 h on 16 vCPUs (AMD EPYC).", "The learned potential PET-OMat, relaxations and nudged elastic bands for an interstitial's hops (58 atoms, at least 23 paths, minima and saddles relaxed again with 172 atoms): 96 min on 16 vCPUs (AMD EPYC).", "Together these used 54 vCPU-hours."]}}